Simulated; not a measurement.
{"formula": "Ba2CoTaO6", "space_group": "I4/mmm", "property": "magnetic ground state among collinear orders", "method": {"name": "r²SCAN+U (U = 2.3 eV on Co)", "program": "dft", "known_error": "On oxides and halides with a U in our tests, it told rightly whether a magnet has a net moment or is an antiferromagnet in 158 of 184, missed measured ordered moments by 0.3 μB on average, and gave an order to 10 of 11 that really have none. Its competing phases and elements may have used any of our builds. Put on one zero, their energies agreed within 0.13 meV per atom in nine of ten, but about one magnetic run in fifty ended in another state."}, "notes": ["The moments are spins alone, and a site's is that within a sphere whose radius is about 0.4 of its atom's shortest bond.", "A label such as O2 counts that element's sites, in the structure's order.", "The values with spin–orbit coupling rest on a further run, with no atom moved and the spins started along c. All the others leave it out.", "In our tests on oxides, the gap in r²SCAN with a U missed measured ones by 0.5 eV on average, and was about as often too wide as too narrow.", "With a U, an order of the d orbitals can distort a crystal far more than it really does."], "caution": "Some of these results are doubtful; see the notes after them.", "values": {"magnetic_order": "antiferromagnetic", "kind_of_order_is_decided_in_this_method": false, "net_moment_μB_per_formula_unit": 0.0, "site_moments_μB": {"Co": [2.99, -2.99], "O2": [0.07, -0.07], "O1": [0.17, -0.17]}, "with_spin_orbit": {"sizes_of_spin_moments_μB": {"Co": 2.98, "O": {"from": 0.07, "to": 0.17}}}, "without_it_on_the_same_k_points": {"sizes_of_spin_moments_μB": {"Co": 2.99, "O": {"from": 0.07, "to": 0.17}}}, "list_of_orders": [{"order": "the ground state's order (spins opposed in half of the Co–Co pairs at 5.69 Å and half at 5.82 Å)", "energy_meV_per_magnetic_atom": -29}, {"order": "spins opposed in half of the Co–Co pairs at 5.69 Å and all at 5.82 Å", "energy_meV_per_magnetic_atom": -0.6}, {"order": "spins opposed in all of the Co–Co pairs at 5.69 Å and none at 5.82 Å", "energy_meV_per_magnetic_atom": -0.4}, {"order": "parallel spins", "energy_meV_per_magnetic_atom": 0}]}, "structure": {"cell": {"a": 5.816, "c": 7.873}, "sites": [["Ba", "4d", 0, 0.5, 0.25], ["Co", "2a", 0, 0, 0], ["Ta", "2b", 0, 0, 0.5], ["O", "4e", 0, 0, 0.2427], ["O", "8h", 0.259, 0.259, 0]], "relaxed_in": "r²SCAN+U (U = 2.3 eV on Co)", "starting_structure": "a calculated one from the Materials Project"}, "ground_state": {"method": "r²SCAN+U", "program": "dft", "energy_above_hull_meV_per_atom": 27}, "notes_on_the_results": {"notes": ["By their coarse meshes of k-points, the list's energies can be several meV off.", "The crystal's relaxation began in space group Fm-3m with 10 atoms in the primitive cell, and didn't keep that symmetry.", "The crystal lies 27 meV per atom above another structure of this formula, one built by analogy with a form of Ba₂CrTaO₆, in space group P6_3/mmc.", "Spins are opposed in half of the Co–Co pairs at 5.69 Å and in half at 5.82 Å. The spins form alternating (0 1 −1) layers, 4.7 Å apart. In the usual cubic axes of the undistorted crystal, they are (111) layers.", "This is the lowest state found from five collinear starts. The list's distances and energies, per Co, are from rougher runs with fewer k-points, on the structure relaxed from parallel spins. With the full k-points, and relaxed only where that promised a gain, this state lies 28 meV per Co below parallel spins. Relaxing this order promised next to no gain, so its structure is the one to which the parallel start relaxed. The list leaves out the state without moments, which lies at +717.", "The electrons with a U may settle in several states, and this is the lowest that a search found in this cell. The orbitals with a U have less symmetry than the starting structure, and the atoms were free to follow. A run that starts from free atoms' orbitals, with high parallel spins, ends instead in a metal. That lies 61 meV per atom above the lowest state that a search of the orbitals finds, with both on a starting guess that a learned potential had relaxed and DFT hadn't."]}}